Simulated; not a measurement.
{"formula": "C16H12B2Mn2O6", "space_group": "P2_1/c", "property": "spin–orbit splittings at the band edges", "method": {"name": "r²SCAN with spin–orbit coupling", "program": "dft", "known_error": "In our tests on 11 semiconductors with no atom heavier than tellurium, r²SCAN's split-off energies were typically 5% under the measured ones (in Carrier and Wei, arXiv:cond-mat/0403409), while its gaps are usually too narrow, and its spin splittings have had only one test against measurement (Sakano et al., arXiv:1205.3005)."}, "notes": ["The bands, and so the gap, were made self-consistent with spin–orbit coupling, with no atom moved.", "The crystal has an inversion, which with time reversal keeps every level twofold, so no band's spins are split.", "Coordinates of k are in the reciprocal axes of the conventional cell.", "The remaining notes are on the crystal's structure and ground state.", "In a crystal of molecules, the gap in r²SCAN+rVV10 was typically 35 to 45% narrower than by G₀W₀ in our tests."], "structure": {"cell": {"a": 6.522, "b": 10.887, "c": 11.475, "beta": 98.07}, "sites": [["Mn", "4e", 0.2273, 0.2128, 0.0642], ["H", "4e", 0.0683, 0.198, 0.3328], ["H", "4e", 0.1026, 0.6916, 0.8146], ["H", "4e", 0.2057, 0.7158, 0.5339], ["H", "4e", 0.2379, 0.0549, 0.6868], ["H", "4e", 0.4189, 0.5761, 0.9956], ["H", "4e", 0.4112, 0.0289, 0.3486], ["B", "4e", 0.401, 0.0357, 0.4512], ["C", "4e", -0.021, 0.176, 0.6114], ["C", "4e", 0.0671, 0.1783, 0.4249], ["C", "4e", 0.0773, 0.7238, 1.0048], ["C", "4e", 0.1346, 0.0758, 0.1215], ["C", "4e", 0.1581, 0.1029, 0.6113], ["C", "4e", 0.2165, 0.103, 0.4955], ["C", "4e", 0.3495, 0.1312, 0.9595], ["C", "4e", 0.4548, 0.2118, 0.1687], ["O", "4e", 0.0699, 0.5124, 0.6587], ["O", "4e", 0.3962, 0.7117, 0.2637], ["O", "4e", 0.4283, 0.0795, 0.8899]], "relaxed_in": "r²SCAN+rVV10", "starting_structure": "a measured one from the Crystallography Open Database"}, "values": {"r²SCAN_gap_without_the_coupling_eV": 3.36, "r²SCAN_gap_with_the_coupling_eV": 3.35, "valence_top_at": "zone-boundary point k = (0.5, 0, 0)", "conduction_bottom_at": "Γ", "valence_spin_splitting_meV": 0, "valence_spin_splitting_coefficient_α_eV_Å": 0, "conduction_spin_splitting_meV": 0, "conduction_spin_splitting_coefficient_α_eV_Å": 0}, "ground_state": {"method": "r²SCAN+rVV10", "program": "dft", "energy_above_hull_meV_per_atom": 437, "magnetic_order": "none"}, "notes_on_the_results": {"notes": ["Without the coupling, neither edge is a threefold level that lies clear of the other bands, so no split-off energy is given.", "The remaining notes are on the crystal's structure and ground state.", "Its volume ends 9% smaller and its cell's c ends 6% shorter than in the measured structure from which it began. The calculation leaves out thermal and zero-point expansion."]}, "run_times": {"this_property": ["r²SCAN single point, 2 runs (76 atoms): 12 s (16 k-points) and 18 s (54 k-points) on 16 vCPUs (Intel Xeon).", "r²SCAN single point with band energies, 2 runs (76 atoms, 16 k-points): 31 s (bands at 60 k-points) and 33 s (bands at 28 k-points) on 16 vCPUs (Intel Xeon).", "r²SCAN+SOC single point with band energies (76 atoms, 16 k-points, with a search for the band edges over many further k-points): 76 s on 16 vCPUs (Intel Xeon).", "Together these used 45 vCPU-minutes."]}}